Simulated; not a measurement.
{"formula": "Co2As", "space_group": "P-62m", "property": "Bader charges", "method": {"name": "r²SCAN, with Bader's analysis of the density", "program": "our DFT code", "known_error": "In our tests on over 100 crystals, our DFT code's and VASP's mean charges of an element differed by 0.01 e in the median, and by about 0.3 e at most, in perchlorates, where our DFT code's match a calculation with all the electrons."}, "notes": ["Sites are numbered by element in the order of the structure's list, and are given only where an element's atoms differ by 0.05 e or more.", "A Bader charge is not an oxidation state: in a salt it's usually smaller, and in an alloy it also counts how the atoms share the space.", "Our own script averages the atoms' charges, and gives any maximum of the density on a bond between two like atoms of a non-metal or metalloid to those atoms.", "Electrons between the atoms, as in an electride, count as an atom's unless the density has a maximum there.", "The remaining notes are on the crystal's structure and ground state.", "A real form can lie above another if it is made at high pressure or temperature. DFT can also misrank two forms, as r²SCAN puts rutile above anatase, and hcp Co above bcc.", "r²SCAN puts the magnetic metals Cr, Fe and Co too low in energy beside many of their compounds, so one that has been made can seem unstable, most of all where that element is among its competing phases.", "r²SCAN can give a metal moments that are too large, or that the real one lacks, and can choose the wrong order."], "caution": "The crystal's structure or ground state is in some doubt; see the notes after the results.", "values": {"mean_charges_e": {"Co": 0.21, "As": -0.41}, "charges_of_unlike_sites_e": {"Co1": 0.41, "Co2": 0.37, "Co3": 0.05, "Co4": 0.03, "Co5": 0.02, "Co6": 0.37, "As1": -0.5, "As2": -0.4, "As3": -0.39, "As4": -0.42}, "mean_basin_volumes_Å3": {"Co": 10.7, "As": 14.9}}, "structure": {"cell": {"a": 11.763, "c": 3.637}, "sites": [["Co", "3f", 0.2042, 0, 0], ["Co", "3f", 0.688, 0, 0], ["Co", "3g", 0.3728, 0, 0.5], ["Co", "3g", 0.8732, 0, 0.5], ["Co", "6j", 0.1767, 0.455, 0], ["Co", "6k", 0.1735, 0.6258, 0.5], ["As", "1a", 0, 0, 0], ["As", "2c", "1/3", "2/3", 0], ["As", "3f", 0.4935, 0, 0], ["As", "6k", 0.1589, 0.8223, 0.5]], "relaxed_in": "r²SCAN", "starting_structure": "a measured one from the Crystallography Open Database"}, "ground_state": {"method": "r²SCAN", "program": "our DFT code", "energy_above_hull_meV_per_atom": 133, "magnetic_order": "ferrimagnetic"}, "notes_on_the_results": {"notes": ["The remaining notes are on the crystal's structure and ground state.", "Another structure of this formula, one built by analogy with a form of Co₂P, in space group Pnma, lies 6 meV per atom below the crystal."]}, "run_times": {"this_property": ["Our DFT code, r²SCAN single point with Bader charges (36 atoms, 350 k-points, spin-polarised): 13 min on 16 vCPUs (AMD EPYC)."]}}